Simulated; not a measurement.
{"title": "The residual resistivity of Al (fcc) with Cu on sites of Al, 25.0 for each 100 of all its sites", "composition, at.%": {"Al": 75.0, "Cu": 25.0}, "the perfect crystal": "Al (fcc), Fm-3m (225)", "series": ["The residual resistivity of Al (fcc) with Cu on sites of Al", "The residual resistivity of Al (fcc) with defects, about 25 for each 100 of all the crystal's sites", "The residual resistivity of metals with Cu on sites of the host, about 25 for each 100 of all the crystal's sites"], "method": "The Kubo–Greenwood formula, summed by our own script on the levels and velocities of plane-wave PAW DFT in VASP 6.6.1, in r²SCAN, PBEsol and LDA, all on structures that PBEsol relaxed at 400 eV on 2×2×2 k-points. Each method has one self-consistent run on each cell, on 8 other inequivalent k-points, at 400 eV, with a Gaussian smearing of 0.1 eV and the PBE PAW datasets Al and Cu. The runs have no spin, and no moments were tried. A periodic cell conducts perfectly by itself, so each one's conductivity, as a mean over directions, was summed with an added scattering rate η of 0.1 to 0.5 eV (a Lorentzian's half width), and fitted to 1/(ρ + aη) + cη. The result is the cells' mean ρ, and the extrapolation is our own. The atoms are at rest, so it leaves out phonons, as well as grain boundaries, surfaces, spin–orbit coupling and localisation beyond the cell.", "structures found by": "Three supercells of different shapes each had 208 Al sites. In each, 52 random Al atoms were replaced by Cu. Each cell was shaken and relaxed on the learned potential PET-MAD, and PBEsol then relaxed its atoms and its cell. The disorder is frozen in, and wasn't annealed. We didn't calculate whether the crystal would hold so much, or would hold it in this form, so a real film may instead have other defects, clusters or a second phase.", "our tests": "We compared about 680 of our results with about 3 defects for each 100 sites, in PBEsol, with the dilute limit by another method and program, which they needn't match exactly. In hosts with ample carriers, about 530 defects with no spin gave a median of 0.99 times that limit, with four fifths between 0.78 and 1.22 times, and all between 0.3 and 2.5. Another 70 weak scatterers, whose limit is under 5 µΩ·cm, gave 0.8 to 2.3 times, and 34 that were run with spin 0.2 to 1.9. In semimetals and other hosts with few carriers, 46 gave 0.1 to 3.3 times. That leaves out the cases that we call unresolved and ten whose guests lay in another place, and no larger amount was compared. The functionals share these errors, so their spread is no bound on them.", "lab check": "This method narrowly passed its lab check on crystals. r²SCAN (or PBEsol, for three with moments) was off by a factor of 1.32 on average, where our limit for passing is 1.35, against the measured residual resistivities of 21 crystals with 2 to 26% of vacancies or solutes. It gave 0.6 to 1.3 times the measured value, but 3.5 times for one nitride whose perfect crystal is unstable. It put in the right order all ten pairs that differ only in amount, and whose measured values differ by over 20%. None had interstitials or exchanged atoms, and none was of NiAl, TiN, Ru, Mo, Rh or Ir.", "results": {"r²SCAN": {"the residual resistivity, in µΩ·cm": 15.6, "the same from each cell alone, µΩ·cm": [16.8, 13.6, 16.5], "the same from η of 0.2 to 0.6 eV, µΩ·cm": 16.4, "the same for the perfect crystal, which should give zero, µΩ·cm": 0.0, "states at the Fermi level, per eV and atom": 0.32, "the perfect crystal's states there": 0.41}, "PBEsol": {"the residual resistivity, in µΩ·cm": 14.1, "the same from each cell alone, µΩ·cm": [15.4, 12.2, 14.7], "the same from η of 0.2 to 0.6 eV, µΩ·cm": 14.8, "the same for the perfect crystal, which should give zero, µΩ·cm": 0.1, "states at the Fermi level, per eV and atom": 0.34, "the perfect crystal's states there": 0.43}, "LDA": {"the residual resistivity, in µΩ·cm": 13.5, "the same from each cell alone, µΩ·cm": [14.9, 11.6, 14.1], "the same from η of 0.2 to 0.6 eV, µΩ·cm": 14.2, "the same for the perfect crystal, which should give zero, µΩ·cm": 0.1, "states at the Fermi level, per eV and atom": 0.34, "the perfect crystal's states there": 0.42}}, "the methods' range, as % of their mean": 15, "the resistivity over the number of defects for each 100 of all the sites, µΩ·cm": {"r²SCAN": 0.62, "PBEsol": 0.56, "LDA": 0.54}, "each element's rough share of the states at the Fermi level within the atoms' spheres, in r²SCAN, %": {"Al": 51, "Cu": 49}, "the relaxed cells, in PBEsol": {"density, g/cm³": 4.07, "the perfect crystal's density, g/cm³": 2.76, "swelling over the perfect crystal with as many sites, % by volume (unsure by 0.5 points or more)": -9.1, "the largest principal strain of any cell against the perfect crystal, at equal volumes, % (unsure by up to 2 points)": 0.6, "rms move of the atoms from their sites, Å": 0.12, "shortest and typical distance from an atom of the first element to the nearest of the second, Å": {"Cu–Cu": [2.64, 2.73], "Cu–Al": [2.51, 2.61], "Al–Al": [2.6, 2.7]}}, "the first cell": {"vectors, Å": [[3.893, -9.733, 9.763], [3.899, -7.765, -11.697], [13.581, 5.81, -0.013]], "atoms, Å": [["Al", 17.49, -3.91, -9.73], ["Al", 17.54, -5.89, -7.8], ["Al", 15.57, -11.56, -3.87], ["Al", 17.52, -9.51, -3.85], ["Al", 15.57, -13.64, -1.94], ["Al", 17.47, -11.54, -1.92], ["Al", 19.38, -9.57, -1.9], ["Al", 11.72, -6.02, -9.81], ["Al", 13.59, -3.96, -9.76], ["Al", 15.5, -1.91, -9.73], ["Al", 9.8, -9.65, -7.79], ["Al", 13.54, -6.03, -7.82], ["Al", 15.52, -3.97, -7.75], ["Al", 9.78, -11.58, -5.85], ["Al", 13.45, -7.76, -5.8], ["Al", 15.58, -5.94, -5.8], ["Al", 17.55, -3.89, -5.74], ["Al", 9.79, -13.6, -3.86], ["Al", 11.58, -11.59, -3.85], ["Al", 13.56, -9.7, -3.84], ["Al", 15.5, -7.76, -3.77], ["Al", 17.54, -5.96, -3.83], ["Al", 9.82, -15.51, -1.87], ["Al", 13.58, -11.67, -1.94], ["Al", 15.57, -11.61, -0.02], ["Al", 19.38, -7.67, 0.06], ["Al", 5.89, -7.75, -9.72], ["Al", 9.63, -3.92, -9.74], ["Al", 5.89, -9.73, -7.75], ["Al", 7.8, -7.73, -7.76], ["Al", 9.74, -5.88, -7.76], ["Al", 11.64, -3.96, -7.78], ["Al", 13.58, -1.97, -7.78], ["Al", 15.49, 0.05, -7.79], ["Al", 5.87, -11.75, -5.75], ["Al", 7.81, -9.68, -5.74], ["Al", 9.77, -7.78, -5.77], ["Al", 13.49, -4.09, -5.72], ["Al", 15.52, -1.99, -5.78], ["Al", 7.91, -11.6, -3.81], ["Al", 11.62, -7.74, -3.82], ["Al", 15.52, -3.93, -3.79], ["Al", 7.85, -13.55, -1.91], ["Al", 11.47, -9.72, -1.91], ["Al", 13.53, -7.66, -1.89], ["Al", 15.49, -5.75, -1.87], ["Al", 7.79, -15.49, 0.06], ["Al", 9.78, -13.54, 0.0], ["Al", 11.55, -11.63, -0.05], ["Al", 13.6, -9.72, -0.04], ["Al", 15.62, -7.78, -0.07], ["Al", 17.46, -5.71, -0.06], ["Al", 13.6, -11.7, 1.98], ["Al", 15.59, -9.7, 1.94], ["Al", 17.47, -7.58, 1.97], ["Al", 3.92, -7.73, -7.72], ["Al", 5.89, -5.79, -7.77], ["Al", 7.75, -3.84, -7.73], ["Al", 5.95, -7.64, -5.66], ["Al", 9.68, -3.96, -5.77], ["Al", 11.64, -2.0, -5.79], ["Al", 13.56, -0.01, -5.77], ["Al", 5.94, -9.62, -3.68], ["Al", 9.67, -5.86, -3.84], ["Al", 13.51, -2.07, -3.77], ["Al", 15.56, -0.03, -3.85], ["Al", 5.87, -11.71, -1.96], ["Al", 9.46, -7.86, -1.93], ["Al", 13.27, -4.15, -1.95], ["Al", 11.63, -7.72, 0.01], ["Al", 7.81, -13.44, 1.93], ["Al", 11.58, -9.82, 1.93], ["Al", 13.63, -7.67, 1.84], ["Al", 17.46, -3.95, 1.92], ["Al", 13.6, -9.75, 3.89], ["Al", 15.55, -7.68, 3.87], ["Al", 3.93, -5.76, -5.72], ["Al", 5.87, -3.89, -5.77], ["Al", 3.95, -7.78, -3.66], ["Al", 7.7, -4.0, -3.75], ["Al", 9.72, -2.01, -3.8], ["Al", 11.6, -0.02, -3.73], ["Al", 13.52, 1.93, -3.86], ["Al", 9.93, -3.94, -1.92], ["Al", 13.68, -0.1, -1.92], ["Al", 5.96, -9.69, -0.19], ["Al", 9.71, -5.85, -0.04], ["Al", 13.63, -2.14, -0.14], ["Al", 7.83, -9.9, 1.83], ["Al", 9.65, -7.83, 1.87], ["Al", 15.42, -2.01, 1.85], ["Al", 7.76, -11.69, 3.95], ["Al", 9.72, -9.82, 3.86], ["Al", 11.7, -7.76, 3.8], ["Al", 13.59, -5.77, 3.74], ["Al", 15.57, -3.89, 3.83], ["Al", 13.64, -7.8, 5.9], ["Al", 15.59, -5.78, 5.83], ["Al", 5.81, -13.52, 3.91], ["Al", 5.82, -2.01, -3.85], ["Al", 7.79, -0.05, -3.92], ["Al", 4.01, -5.68, -1.97], ["Al", 7.73, -1.9, -1.86], ["Al", 13.55, 3.88, -1.95], ["Al", 3.79, -7.9, -0.26], ["Al", 5.94, -5.93, -0.16], ["Al", 7.76, -3.91, -0.12], ["Al", 9.78, -1.9, -0.08], ["Al", 11.68, -0.06, -0.13], ["Al", 13.57, 1.83, -0.01], ["Al", 5.86, -7.88, 1.84], ["Al", 7.75, -5.9, 1.91], ["Al", 9.76, -3.9, 1.86], ["Al", 11.8, -1.96, 1.88], ["Al", 5.72, -9.64, 3.96], ["Al", 9.71, -5.85, 3.82], ["Al", 11.69, -3.85, 3.79], ["Al", 15.46, -0.12, 3.82], ["Al", 5.78, -11.66, 5.88], ["Al", 7.74, -9.66, 5.8], ["Al", 9.74, -7.81, 5.78], ["Al", 11.67, -5.81, 5.84], ["Al", 13.59, -3.84, 5.81], ["Al", 15.5, -1.9, 5.81], ["Al", 11.64, -7.86, 7.83], ["Al", 13.63, -5.83, 7.82], ["Al", 15.53, -3.82, 7.78], ["Al", 2.0, -3.92, -1.89], ["Al", 3.99, -2.1, -1.87], ["Al", 5.8, -0.02, -1.89], ["Al", 9.72, 1.76, -0.08], ["Al", 11.62, 3.83, 0.0], ["Al", 3.9, -5.96, 1.78], ["Al", 5.84, -3.92, 1.83], ["Al", 7.8, -1.85, 1.8], ["Al", 11.65, 1.79, 1.94], ["Al", 5.81, -6.04, 3.87], ["Al", 7.76, -3.88, 3.84], ["Al", 9.64, -1.83, 3.84], ["Al", 11.8, -0.09, 3.85], ["Al", 7.72, -5.94, 5.76], ["Al", 9.66, -3.82, 5.82], ["Al", 11.71, -1.85, 5.83], ["Al", 5.81, -9.7, 7.74], ["Al", 7.75, -7.78, 7.79], ["Al", 9.66, -5.81, 7.8], ["Al", 1.95, -1.97, 0.0], ["Al", 3.87, -0.03, 0.0], ["Al", 5.75, 1.98, 0.03], ["Al", 1.98, -4.04, 1.85], ["Al", 3.93, -2.03, 1.88], ["Al", 5.8, -0.02, 1.89], ["Al", 3.92, -3.94, 3.88], ["Al", 3.95, -5.89, 5.83], ["Al", 3.91, -7.74, 7.78], ["Al", 7.78, -17.44, -1.91], ["Cu", 17.53, -7.78, -5.87], ["Cu", 19.53, -7.77, -3.87], ["Cu", 11.61, -7.78, -7.8], ["Cu", 11.66, -9.71, -5.82], ["Cu", 11.66, -13.59, -1.93], ["Cu", 15.53, -9.68, -1.93], ["Cu", 17.47, -7.73, -1.88], ["Cu", 17.51, -9.67, 0.05], ["Cu", 7.81, -5.84, -9.72], ["Cu", 11.61, -5.87, -5.82], ["Cu", 9.73, -9.66, -3.88], ["Cu", 13.61, -5.9, -3.87], ["Cu", 9.74, -11.69, -1.94], ["Cu", 17.46, -3.98, -2.01], ["Cu", 7.78, -5.81, -5.79], ["Cu", 7.8, -7.75, -3.88], ["Cu", 11.59, -3.94, -3.93], ["Cu", 7.83, -9.81, -1.94], ["Cu", 11.51, -5.99, -1.93], ["Cu", 15.48, -2.01, -2.02], ["Cu", 7.79, -11.69, -0.07], ["Cu", 9.7, -9.72, 0.01], ["Cu", 13.59, -5.83, 0.02], ["Cu", 15.52, -3.93, -0.01], ["Cu", 9.76, -11.71, 1.97], ["Cu", 15.55, -5.81, 1.91], ["Cu", 17.48, -5.81, 3.95], ["Cu", 7.79, -1.98, -5.77], ["Cu", 5.83, -5.81, -3.85], ["Cu", 5.89, -7.73, -1.95], ["Cu", 7.81, -5.84, -1.94], ["Cu", 11.66, -1.98, -1.92], ["Cu", 7.78, -7.81, 0.0], ["Cu", 11.65, -3.92, 0.06], ["Cu", 15.57, -0.11, -0.09], ["Cu", 5.83, -11.58, 1.96], ["Cu", 11.61, -5.86, 1.92], ["Cu", 13.61, -3.94, 1.88], ["Cu", 17.43, -3.85, 5.84], ["Cu", 3.87, -3.84, -3.89], ["Cu", 5.89, -3.88, -1.92], ["Cu", 9.67, -0.04, -2.0], ["Cu", 11.65, 1.96, -1.93], ["Cu", 13.63, -0.07, 1.83], ["Cu", 7.8, -7.87, 3.81], ["Cu", 13.61, -2.01, 3.85], ["Cu", 3.94, -3.96, 0.01], ["Cu", 5.84, -1.95, 0.02], ["Cu", 7.75, 0.0, -0.06], ["Cu", 9.77, -0.09, 1.88], ["Cu", 3.79, -7.78, 3.81], ["Cu", 5.8, -7.78, 5.87]]}, "run_times": ["relaxations with the learned potential PET-MAD, and not DFT, 4 runs (208 atoms): 37 to 55 s each on 4 vCPUs (AMD EPYC, Intel Xeon).", "PBEsol relaxation, in VASP, 4 runs (208 atoms): 243 to 2,152 s each on 32 vCPUs (AMD EPYC).", "r²SCAN single point with optical matrix elements, in VASP, 6 runs (208 atoms): 614 to 3,108 s each on 32 vCPUs (AMD EPYC).", "PBEsol single point with optical matrix elements, in VASP, 6 runs (208 atoms): 307 to 2,149 s each on 32 vCPUs (AMD EPYC, Intel Xeon).", "LDA single point with optical matrix elements, in VASP, 6 runs (208 atoms): 200 to 1,811 s each on 32 vCPUs (AMD EPYC, Intel Xeon)."]}